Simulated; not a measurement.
{"formula": "Sr2DyCu2GaO7", "space_group": "Ima2", "property": "surface energy and band edges", "of": {"face": "(3 1 0)", "terminations": ["Ga, with O at 0.21 Å beneath it as cut", "Cu, with Cu at 0.33 Å and SrO2 at 1.01 Å beneath it as cut"]}, "method": {"name": "r²SCAN on a slab", "program": "our DFT code", "known_error": "We haven't tested such a face's values against measurement."}, "notes": ["The slab was started in the crystal's magnetic order, and no other was tried at the face.", "The surface stress is rough: in our test on one face of a metal, it went from 0.8 to 1.9 N/m with the mesh and the thickness.", "The moments are sizes, for each element's outermost atoms, however deep those lie. Each is within a sphere whose radius is about 0.4 of its atom's shortest bond, so a change in that bond at the face changes the value by that alone.", "The cut breaks 11.9 Sr–O (2.45 to 3.09 Å), 6.6 Cu–O (1.93 to 2.42 Å), 5.3 Dy–O (2.36 to 2.43 Å) and 1.3 Ga–O (1.83 Å) bonds per nm², for the two new faces together.", "The slab's two sides differ, so its energy and stress are their means, and any pair of numbers is in the order of the terminations.", "The slab's atoms weren't shaken in DFT, so any distortion that orders the orbitals at the face may have been missed. In our tests with a U on six faces whose ions have a choice of orbitals, shaking lowered two surface energies, by 12 and 23%.", "The slab is bare and stoichiometric. A learned potential (PET-OMat) chose its cut and starting positions, from which r²SCAN relaxed it, with its middle held. A reconstruction may have been missed.", "The remaining notes are on the crystal's structure and ground state.", "Dy is calculated as trivalent, with its 4f electrons held in the core, so their moment and levels are left out. Its PAW file is pslibrary's, regenerated with an added f projector that was set by agreement with VASP.", "A non-collinear magnetic order, of which none was calculated, may be lower.", "r²SCAN can choose the wrong magnetic order, or give one to a crystal that really has none."], "caution": "Some of these results are doubtful; see the notes after them.", "structure": {"cell": {"a": 22.895, "b": 5.457, "c": 5.366}, "sites": [["Sr", "8c", 0.1507, 0.0151, 0], ["Dy", "4a", 0, 0, 0.0025], ["Cu", "8c", 0.0709, 0.5007, 0.0029], ["Ga", "4b", 0.25, 0.5699, 0.9598], ["O", "4b", 0.25, 0.6165, 0.6093], ["O", "8c", 0.0618, 0.2462, 0.2494], ["O", "8c", 0.0641, 0.753, 0.7561], ["O", "8c", 0.176, 0.0411, 0.5239]], "relaxed_in": "r²SCAN", "starting_structure": "a calculated one from the Materials Project", "slab": {"atoms": 130, "thickness_A": 22.2, "surface_cell": {"a": 5.37, "b": 14.33, "gamma": 79.2}}}, "values": {"mean_surface_energy_J_per_m2": 1.32, "ionisation_energy_eV": null, "electron_affinity_eV": null, "mean_tensile_surface_stress_averaged_over_directions_N_per_m": 0.5, "outer_atoms_move_out_from_slab_middle_A": [{"Ga": -0.17}, {"Cu": -0.65}], "moment_within_spheres_of_topmost_atoms_μB": [{"Cu": 0.0}, {"Cu": 0.07}], "their_moment_within_spheres_in_the_crystal_μB": [{"Cu": 0.5}, {"Cu": 0.5}]}, "ground_state": {"method": "r²SCAN", "program": "our DFT code", "energy_above_hull_meV_per_atom": 0, "magnetic_order_without_4f_moments": "antiferromagnetic"}, "notes_on_the_results": {"notes": ["Once relaxed, the slab seems to have an electric field inside, which tilts its levels from one face to the other. So its levels are unreliable, and aren't given as values.", "Relaxing forms new Cu–O bonds of 1.95 Å in place of severed ones.", "It moves O atoms by up to 1.1 Å, so the values are of a face that has rearranged, and may no longer end as it was cut.", "The slab has no gap. That may be because its faces have states of their own or charge passes between them, but also because its d or f electrons have filled other orbitals than in the crystal, so all its values are doubtful.", "Another cut of this face gives 1.32 J/m², as the mean of its two sides.", "The remaining notes are on the crystal's structure and ground state.", "Without a U, the gap in r²SCAN of a compound with moments on an open d shell can be several times too narrow."]}, "run_times": {"this_property": ["The learned potential PET-OMat, first guess at the structure, which DFT may not use (26 atoms): 9 s on 4 vCPUs (AMD EPYC).", "The learned potential PET-OMat, screening and relaxations of candidate slabs, 7 runs: from 64 s (at most 96 atoms, 1 face) to 6.4 min (at most 200 atoms, 8 faces) on 16 vCPUs, summing to 18 min.", "Our DFT code, r²SCAN single point, 31 runs (spin-polarised): from 67 s (78 atoms, 8 k-points, cell with vacuum) to 45 min (104 atoms, 32 k-points, cell with vacuum) on 16 vCPUs, summing to 5.5 h.", "Our DFT code, r²SCAN single point, 9 runs (spin-polarised, cell with vacuum): from 11 min to 36 min (both of those: 130 atoms, 44 k-points) on 32 vCPUs, summing to 3.2 h.", "Our DFT code, r²SCAN relaxation in a fixed cell, 8 runs (spin-polarised, cell with vacuum): from 2.3 min (78 atoms, 10 k-points, 7 steps) to 18 min (104 atoms, 15 k-points, 5 steps) on 16 vCPUs, summing to 73 min.", "Our DFT code, r²SCAN relaxation in a fixed cell, 4 runs (spin-polarised, cell with vacuum): from 23 min (130 atoms, 21 k-points, 8 steps) to 32 min (156 atoms, 15 k-points, 6 steps) on 32 vCPUs (Intel Xeon), summing to 1.8 h.", "Our DFT code, HSE06 single point with band energies (26 atoms, 25 k-points, bands at 5 k-points, spin-polarised): 24 min on 16 vCPUs (AMD EPYC).", "Our DFT code, r²SCAN single point with band energies (26 atoms, 25 k-points, bands at 1 k-point, spin-polarised): 82 s on 4 vCPUs (Intel Xeon).", "Our DFT code, r²SCAN single point with band energies (156 atoms, 32 k-points, bands at 17 k-points, spin-polarised, cell with vacuum): 37 min on 32 vCPUs (Intel Xeon).", "Our DFT code, r²SCAN single point with band energies (26 atoms, 64 k-points, bands at 1 k-point, spin-polarised): 40 s on 16 vCPUs (Intel Xeon).", "Our DFT code, HSE06 single point, with its SCF unconverged, 4 runs (78 atoms, 8 k-points, spin-polarised, cell with vacuum): 36 min to 1.8 h each on 32 vCPUs (Intel Xeon), summing to 4.3 h.", "Our DFT code, HSE06 single point, unfinished (78 atoms, 8 k-points, spin-polarised, cell with vacuum): 5.0 h on 32 vCPUs (Intel Xeon).", "Our DFT code, HSE06 single point, out of memory (104 atoms, 6 k-points, spin-polarised, cell with vacuum): 64 s on 16 vCPUs (Intel Xeon).", "Together these used 596 vCPU-hours.", "These runs were for 8 cuts of its faces together."]}}